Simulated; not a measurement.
{"material": "amorphous Si₆₂La₃₈ oxide", "nominal_atomic_percent": {"La": 13.52, "O": 64.41, "Si": 22.06}, "how_its_cells_were_made": "The learned potential PET-MAD-S 1.6 cooled 6 melts of about 103 atoms (starting temperature 3900 to 4200 K) at 86 to 92 K/ps, with its pressure corrected to DFT's, to 45% of their starting temperature, and then to 300 K in a few ps. VASP, in r²SCAN+rVV10 without spin, then relaxed each glass's atoms and volume at 0 K. Springs kept the hot anions from pairing. So fast a quench leaves more disorder than a real glass has, and the composition may really crystallise or unmix.", "cell": "Number 3 of 6. One cell's values scatter about the glass's.", "atoms_in_the_cell": {"La": 14, "O": 67, "Si": 23}, "structure": {"method": "A learned potential's quench, last relaxed in r²SCAN+rVV10 by our DFT code.", "cubic_cell_side_angstrom": 11.549, "positions_angstrom": {"La": [[11.1, 10.36, 1.11], [4.54, 2.74, 1.43], [4.96, 8.24, 4.8], [10.84, 4.48, 4.94], [0.11, 3.6, 0.87], [3.69, 0.82, 8.24], [1.57, 7.31, 11.24], [1.41, 9.37, 6.32], [7.52, 4.34, 10.92], [9.31, 7.51, 6.57], [4.01, 3.77, 5.88], [10.21, 11.35, 7.67], [9.77, 6.75, 1.33], [8.92, 1.53, 2.74]], "O": [[7.75, 1.84, 10.11], [6.44, 9.86, 2.2], [3.78, 7.64, 6.67], [9.62, 3.13, 11.29], [3.43, 3.07, 3.6], [10.42, 2.0, 4.77], [5.96, 10.73, 6.22], [10.84, 8.32, 11.26], [10.24, 8.72, 2.59], [5.37, 9.41, 11.24], [9.49, 0.65, 0.44], [7.08, 7.09, 5.45], [11.03, 9.01, 7.92], [5.15, 4.05, 10.71], [4.1, 6.44, 11.29], [4.36, 5.8, 8.7], [2.97, 6.92, 2.02], [5.99, 10.07, 8.71], [0.74, 3.7, 3.06], [2.02, 6.91, 8.42], [7.27, 0.35, 3.62], [0.19, 5.75, 0.66], [9.07, 5.01, 6.54], [10.95, 8.79, 5.2], [1.69, 9.27, 10.09], [7.74, 5.62, 1.5], [8.07, 2.74, 7.56], [2.11, 2.22, 0.97], [5.47, 7.62, 1.69], [2.86, 3.1, 8.05], [1.45, 1.39, 4.15], [6.48, 4.56, 6.4], [0.66, 4.62, 8.54], [5.68, 1.87, 8.44], [1.37, 11.3, 8.38], [7.16, 3.1, 1.88], [3.54, 1.22, 10.51], [0.1, 11.36, 5.75], [6.58, 7.68, 9.68], [2.75, 8.65, 4.09], [3.42, 10.64, 6.23], [9.88, 6.64, 4.18], [8.2, 9.57, 6.98], [9.01, 8.58, 9.42], [10.16, 1.26, 9.37], [0.71, 7.21, 3.42], [4.85, 4.99, 1.86], [10.94, 0.14, 3.07], [7.74, 0.27, 7.97], [7.32, 4.75, 4.02], [7.72, 8.49, 0.33], [4.08, 8.36, 9.17], [10.92, 10.32, 9.92], [1.7, 3.75, 5.4], [4.83, 10.88, 3.98], [1.22, 2.53, 10.11], [7.55, 5.02, 8.76], [4.95, 5.81, 4.77], [1.48, 8.95, 1.61], [9.47, 4.03, 2.71], [2.59, 4.69, 10.25], [5.35, 0.69, 1.75], [11.22, 6.97, 9.28], [0.04, 6.36, 6.64], [8.72, 6.38, 10.77], [4.5, 1.43, 5.86], [1.18, 0.13, 11.1]], "Si": [[7.86, 4.41, 2.54], [1.86, 2.96, 3.97], [0.54, 6.2, 8.13], [7.24, 1.73, 8.54], [8.04, 7.75, 10.4], [1.85, 3.69, 9.14], [7.84, 4.35, 7.36], [3.61, 7.16, 8.17], [6.52, 5.61, 5.12], [10.83, 7.92, 3.87], [5.99, 11.32, 2.85], [4.4, 6.41, 1.4], [10.68, 8.61, 9.57], [2.0, 8.01, 2.82], [5.49, 8.89, 9.71], [0.99, 10.66, 9.8], [11.5, 0.81, 4.47], [6.98, 10.47, 7.44], [6.25, 8.87, 0.97], [2.1, 1.49, 11.09], [4.63, 11.43, 5.5], [9.34, 1.63, 10.69], [4.16, 5.17, 10.21]]}}, "density": {"method": "The volume that VASP's r²SCAN+rVV10 gave after the learned potential's quench.", "known_error": "It was 4% from the measured density (root mean square) in 45 oxide glasses and dense films.", "g_per_cm3": 3.95}, "thermal_conductivity": {"method": "Calculated by the harmonic theory of Allen and Feldman, in r²SCAN+rVV10 without spin, by our plane-wave PAW DFT code. That relaxed the cell's atoms again at its volume, to 0.003 eV/Å, and found its force constants by perturbation theory, at 500 eV and Γ. They were interpolated to 4×4×4 wavevectors, with the long-ranged forces of the Born charges. A mode's diffusivity sums its couplings to the others by the heat flux, and we gave that sum's delta function a Gaussian's standard deviation of 1.2 meV, which is four spacings of the lower half of the modes. The modes have Bose–Einstein statistics, and the structure is frozen at every temperature. Anharmonicity, the long free paths of sound waves, any electrons' heat and a film's interfaces are left out.", "known_error": "It usually reads low, and it failed its check on films. For about 55 bulk oxide glasses at room temperature, it gave a median 0.8 of the measured value, and 0.65 to 1.1 for eight in ten. About a quarter of those were measured as diffusivities, which we multiplied by our own heat capacities. For 19 oxide and nitride films the median was 0.8 too, but that range was 0.5 to 1.6, and it predicted the changes between one laboratory's films no better than assuming none. In–Zn and In–Ga–Zn oxides read 0.45 to 0.75, and no oxide of Hf or Zr could be checked. Other temperatures are nearly unchecked, and the cold values can be much lower still, as Si₃N₄'s was at 100 K.", "at_300_k_w_per_m_k": 0.608, "along_x_y_and_z_at_300_k_w_per_m_k": [0.577, 0.634, 0.613], "by_temperature_w_per_m_k": {"100 K": 0.343, "150 K": 0.448, "200 K": 0.52, "250 K": 0.571, "300 K": 0.608, "400 K": 0.659, "500 K": 0.691, "600 K": 0.711}}, "dielectric_response": {"method": "Perturbation theory in r²SCAN+rVV10 by our DFT code, on a shifted 2×2×2 mesh, with the ions' part from the harmonic modes at Γ. One soft mode can dominate that part in a cell.", "known_error": "These weren't themselves checked against measurements. In 356 oxide cells both constants were a median 2% above those of a method in VASP, whose static constant erred by about 25% against measured oxides. That one was 1.6 to 1.8 times too high for five of nine films with much La or Zr, and only 0.4 to 0.6 of the four highest measured constants, those of Nb₂O₅, SrTa₂O₆, LaLuO₃ and a bismuth borate.", "electronic_dielectric_constant": 2.92, "static_dielectric_constant": 10.3, "mean_born_charges_e": {"La": 3.95, "O": -1.93, "Si": 3.22}}, "run_times": ["r²SCAN+rVV10 relaxation, perturbation theory with a field and Allen–Feldman sums in our DFT code (104 atoms): 585 s on 16 vCPUs (AMD EPYC)."]}